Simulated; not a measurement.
{"formula": "Ag6CoF12", "space_group": "R-3", "property": "surface energy and work function", "of": {"face": "(1 1 -2 0)", "termination": "Ag, with F at 0.29 Å beneath it as cut"}, "method": {"name": "r²SCAN on a slab", "program": "dft", "known_error": "In our r²SCAN tests on four faces of Fe and Ni, work functions were 0.25 to 1.0 eV too low, and Fe's mean surface energy matched measurement; other magnets' are untested."}, "notes": ["The slab was started in the crystal's magnetic order, and no other was tried at the face.", "The surface stress is rough: in our test on one face of a metal, it went from 0.8 to 1.9 N/m with the mesh and the thickness.", "The moments are sizes, for each element's outermost atoms, however deep those lie. Each is within a sphere whose radius is about 0.4 of its atom's shortest bond, so a change in that bond at the face changes the value by that alone.", "The slab's atoms weren't shaken in DFT, so any distortion that orders the orbitals at the face may have been missed. In our tests with a U on six faces whose ions have a choice of orbitals, shaking lowered two surface energies, by 12 and 23%.", "The slab is bare and stoichiometric. A learned potential (PET-OMat) chose its cut and starting positions, from which r²SCAN relaxed it. A reconstruction may have been missed, and no other thickness was tried.", "The remaining notes are on the crystal's structure and ground state.", "Without a U, r²SCAN can turn an insulating oxide or halide with moments into a metal.", "r²SCAN can give a metal moments that are too large, or that the real one lacks, and can choose the wrong order."], "caution": "Some of these results are doubtful; see the notes after them.", "structure": {"cell": {"a": 9.68, "c": 9.783}, "sites": [["Ag", "18f", 0.0475, 0.2601, 0.6579], ["Co", "3a", 0, 0, 0], ["F", "18f", 0.0315, 0.222, 0.3942], ["F", "18f", 0.0652, 0.1816, 0.8969]], "relaxed_in": "r²SCAN", "starting_structure": "a calculated one from the Alexandria database", "slab": {"atoms": 57, "thickness_A": 14.5, "surface_cell": {"a": 6.47, "b": 8.59, "gamma": 100.3}}}, "values": {"surface_energy_J_per_m2": 0.37, "work_function_eV": 6.5, "tensile_surface_stress_averaged_over_directions_N_per_m": 0.4, "outer_atoms_move_out_from_slab_middle_A": {"Ag": -0.95}, "moment_within_spheres_of_topmost_atoms_μB": {"Ag": 0.09}, "their_moment_within_spheres_in_the_crystal_μB": {"Ag": 0.31}}, "ground_state": {"method": "r²SCAN", "program": "dft", "energy_above_hull_meV_per_atom": 1, "magnetic_order": "ferromagnetic", "kind_of_order_is_decided_in_this_method": false}, "notes_on_the_results": {"notes": ["The atoms of so soft a crystal can stay where the learned potential left them, with forces under the limit, so the outer atoms' moves are unsure.", "The cut breaks 14.6 Ag–F (2.18 to 2.42 Å) bonds per nm², besides 7.3 Ag–F (2.63 Å) contacts, for the two new faces together.", "In r²SCAN+U (U = 2.3 eV on Co) the crystal is a metal. Here it's relaxed and cut without the U, which our slabs keep only for closed shells, or for magnets with a clear gap. The slab's d or f electrons may still have settled in other orbitals than the crystal's, which isn't checked directly.", "The remaining notes are on the crystal's structure and ground state.", "The magnetic order is undecided, since the lowest states are too close to rank with confidence."]}, "run_times": {"this_property": ["The learned potential PET-OMat, first guess at the structure, which DFT may not use (19 atoms): 12 s on 4 vCPUs (Intel Xeon).", "The learned potential PET-OMat, screening and relaxations of candidate slabs, 4 runs: from 1.8 min (at most 96 atoms, 1 face) to 6.6 min (at most 96 atoms, 12 faces) on 16 vCPUs, summing to 14 min.", "r²SCAN relaxation in a fixed cell, 3 runs (spin-polarised, cell with vacuum): from 1.9 min (76 atoms, 16 k-points, 6 steps) to 7.1 min (57 atoms, 30 k-points, 9 steps) on 16 vCPUs (AMD EPYC), summing to 11 min.", "r²SCAN single point, 6 runs (spin-polarised): from 2.5 min (76 atoms, 36 k-points, cell with vacuum) to 8.0 min (57 atoms, 63 k-points, cell with vacuum) on 16 vCPUs, summing to 23 min.", "Together these used 13 vCPU-hours.", "These runs were for 3 cuts of its faces together."]}}